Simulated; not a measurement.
{"formula": "Cu2HgSiTe2Se2", "space_group": "Fmm2", "property": "electric field gradients and quadrupole couplings", "method": {"name": "r²SCAN+rVV10", "program": "dft", "known_error": "These runs use's own PAW data, which differ from the ground state's."}, "notes": ["The gradients are for atoms at rest. Vzz is the tensor's principal value of largest size. A coupling is the size of eQVzz/h, for the isotope's tabulated quadrupole moment Q (Stone, IAEA, INDC(NDS)-0833, 2021).", "Spin–orbit coupling is left out, which can move the gradients at and beside Hg and Te. In our tests it moved some heavy elements' by next to nothing, and Bi's in Bi₂Se₃ by over half.", "We haven't compared a gradient at Hg with measurement, so the known error doesn't cover it.", "The remaining notes are on the crystal's structure and ground state.", "r²SCAN+rVV10 puts Cu's and Ag's filled d levels too high, so such a compound's gap is typically 0.6 to 1.1 eV too narrow, and can close.", "With spin–orbit coupling a gap in r²SCAN+rVV10 is usually too narrow, so it needn't be nearer the real one than the gap without."], "caution": "Some of these results are doubtful; see the notes after them.", "structure": {"cell": {"a": 8.385, "b": 8.45, "c": 11.228}, "sites": [["Cu", "8b", 0.25, 0.25, 0], ["Hg", "4a", 0, 0, 0.2388], ["Si", "4a", 0, 0, 0.7257], ["Te", "8c", 0, 0.2257, 0.873], ["Se", "8d", 0.2225, 0, 0.6039]], "relaxed_in": "r²SCAN+rVV10", "starting_structure": "a calculated one from the Open Quantum Materials Database"}, "values": {"sites": {"Cu": {"Vzz_1e21_V_per_m2": 0.86, "asymmetry": 0.13, "isotope": "63Cu", "quadrupole_coupling_size_MHz": 4.56, "highest_NQR_line_MHz": 2.29}, "Hg": {"Vzz_1e21_V_per_m2": -17.9, "asymmetry": 0.49, "Vzz_axis": "along b", "isotope": "201Hg", "quadrupole_coupling_size_MHz": 167, "highest_NQR_line_MHz": 87.0}, "Si": {"Vzz_1e21_V_per_m2": 0.23, "asymmetry": 0.55}, "Te": {"Vzz_1e21_V_per_m2": -35.7, "asymmetry": 0.87}, "Se": {"Vzz_1e21_V_per_m2": 22.8, "asymmetry": 0.14}}}, "ground_state": {"method": "r²SCAN+rVV10", "program": "dft", "energy_above_hull_meV_per_atom": 37, "magnetic_order": "none"}, "notes_on_the_results": {"notes": ["Where the asymmetry is near 1, Vzz's sign and axis say little."]}, "run_times": {"this_property": ["r²SCAN+rVV10 single point with electric field gradients (8 atoms, 200 k-points): 32 s on 4 vCPUs (Intel Xeon)."]}}